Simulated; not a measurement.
{"formula": "AgScO2", "space_group": "P6_3/mmc", "property": "Raman spectrum", "method": {"name": "harmonic modes at Γ, from force constants, Born charges and Raman tensors by perturbation theory in r²SCAN, with Placzek's formula for a powder's areas at 532 nm and 300 K, off resonance", "program": "The DFT code, with our own scripts for the modes, their symmetries and their areas", "known_error": "In our tests on 40 insulators, half of 110 measured Raman lines were met within 1.4%, and nine in ten within 7%; the line of largest area was the one that is measured strongest in 8 of 10 crystals (whose spectra we took from memory), and no efficiency was set against a measured one."}, "notes": ["Strongest means of largest area. Widths aren't calculated, and a narrow line may stand taller.", "Only a few kinds of bond are examined in naming a mode's motion, so it may also stretch others.", "The remaining notes are on the crystal's structure and ground state.", "r²SCAN puts Cu's and Ag's filled d levels too high, so such a compound's gap is typically 0.8 to 1.5 eV too narrow, and can close."], "caution": "Some of these results are doubtful; see the notes after them.", "values": {"lines_allowed_by_symmetry": 4, "strongest_line_cm-1": 399, "strongest_line_percent_of_area": 42, "strongest_line_efficiency_1e-9_per_cm_per_sr": 110, "total_efficiency_1e-9_per_cm_per_sr": 270, "lines": [{"frequency_cm-1": 62, "symmetry": "E2g", "area_percent_of_strongest": 13, "kinetic_energy_and_motion": "Ag 100%"}, {"frequency_cm-1": 389, "symmetry": "E1g", "area_percent_of_strongest": 100, "kinetic_energy_and_motion": "O 100%; stretches Sc–O"}, {"frequency_cm-1": 399, "symmetry": "E2g", "area_percent_of_strongest": 100, "kinetic_energy_and_motion": "O 100%; stretches Sc–O"}, {"frequency_cm-1": 640, "symmetry": "A1g", "area_percent_of_strongest": 26, "kinetic_energy_and_motion": "O 100%; stretches Ag–O"}], "optical_modes_by_where_symmetry_allows_them": {"Raman": "A1g + E1g + 2E2g", "infrared": "2A2u + 2E1u", "neither Raman nor infrared": "2B1g + 2B2u + 2E2u"}, "mean_electronic_permittivity": 5.38}, "structure": {"cell": {"a": 3.204, "c": 12.401}, "sites": [["Ag", "2c", "1/3", "2/3", 0.25], ["Sc", "2a", 0, 0, 0], ["O", "4f", "1/3", "2/3", 0.0826]], "relaxed_in": "r²SCAN", "starting_structure": "a calculated one from the Materials Project"}, "ground_state": {"method": "r²SCAN", "program": "dft", "energy_above_hull_meV_per_atom": 0, "magnetic_order": "none"}, "notes_on_the_results": {"notes": ["The line at 389 cm⁻¹ is 100% as strong as the strongest, so a small error could make them change places.", "A separate calculation of its harmonic spectrum, by frozen waves, found no imaginary mode at its own wavevectors."]}, "run_times": {"this_property": ["r²SCAN DFPT Γ-point phonons, permittivity and Born charges with their ground state (8 atoms, 98 k-points, further k-points of its own for the field's response): 75 s on 4 vCPUs (Intel Xeon).", "r²SCAN DFPT Raman tensors and χ⁽²⁾ with their ground state (8 atoms, 50 k-points, 243-point k-mesh for the density and further k-points of its own for the field's response): 31 s on 16 vCPUs (Intel Xeon).", "Together these used 13 vCPU-minutes."]}}